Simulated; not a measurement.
{"material": "amorphous Ge₀.₇Zr₀.₃O₂ on monolayer WS₂", "family": "amorphous insulators on monolayer channels", "design": {"channel": "WS2", "host": "Ge", "guest": "Zr", "share": 0.3, "nitrogen": 0}, "what": "one periodic stack of amorphous Ge₀.₇Zr₀.₃O₂ and monolayer WS₂, with two interfaces", "formula": "W12Zr12Ge28H8O84S24", "method": "A stack is periodic, with one perfect trigonal prismatic sheet of 12 formula units between the two faces of a film of the insulator. The film was melted and quenched alone by the learned potential PET-MAD, with every mass set to 25 u, and four hydrogens on each face, which extra anions balance (two H₂O in an oxide). Restraints kept it within 21 Å, the anions apart, and each hydrogen on an anion near its face. That potential, with D3's dispersion, laid the sheet on the film and set the stack's height. Then r²SCAN+rVV10 relaxed its atoms for up to about eight steps at Γ, and r²SCAN at one other k-point lined up the sheet and the film's middle by the potentials at their atoms. The insulator's edges are medians over 6 cells of the glass alone, which PET-MAD quenched and r²SCAN relaxed. They are from PBE0 with 1/ε∞ of exact exchange, in one snapshot of PET-MAD's zero-point and 300 K vibrations. The sheet is cut from the 2H crystal, as r²SCAN+rVV10 relaxes that. Its edges are the free sheet's in HSE06, each moved as spin–orbit coupling moves r²SCAN's. The code is our DFT code, but for the crystal, the spin–orbit shifts and the glass's ε∞, which are VASP's.", "check_against_measurements": {"summary": "This method failed its check, against 20 barriers for holes by photoemission on MoS₂ and WS₂ of one or more layers. A change of insulator was 1.31 eV off (root mean square), where 0.5 was allowed and predicting no change gives 1.28. The values were 1.0 eV off, and the worst, one each of TiO₂ and ZnO, 2.5 eV. Three changes of channel on silica were 0.95 eV off, against 0.57. Six conduction edges by internal photoemission were from 0.4 eV too low to 1.4 eV too high. These figures are from before hydrogen was tethered to the anions in the melt. The channel's gap, which the barrier for electrons subtracts, is unchecked, as are the density, the permittivity and the bonds.", "properties": {}}, "caveats": ["The barriers rest on the dipoles of the film's faces, which the potential and the assumed amount of hydrogen set, and the standard errors leave that out. The potential feels no long-range field, and nothing keeps a film unpolarised. So a stack's barriers are for the film's middle, between faces whose own can differ by 2 eV. An insulator that is grown on a sheet may meet it quite differently, and its screening of the sheet's gap isn't included.", "A stack has a gap if r²SCAN gives it over 0.3 eV at its one k-point. The others are averaged in, and the mean is unsound if they are the majority.", "By our own rule, a cell is partly crystallised if its cations' strongest Bragg peak is over half a perfect crystal's. Glassy ones have 0.15 to 0.4 of it, and some lie between.", "The hybrid's gaps of these glasses can miss those of real films by about 2 eV either way. Silica's is 9.9 eV against a measured 8.9 (Afanas'ev and Stesmans, 2000).", "The quick quench leaves defects in some films, such as molecules of water, or silicon with under four anions."], "this_stack": {"electron_barrier_ev": 0.473, "hole_barrier_ev": 3.778, "r2scan_gap_at_one_k_point_ev": 2.167}, "mean_of_all_stacks": {"electron_barrier_ev": 0.662, "hole_barrier_ev": 3.59, "percent_with_a_gap": 100.0}, "partly_crystallised": false, "strongest_bragg_peak_of_the_cations": 0.274, "closest_pair_across_without_hydrogen": {"atoms": "S–O", "angstrom": 2.91}, "hydrogens_on_no_anion": 0, "quench_ps": 15.3, "structure_from_learned_potential": {"lattice_angstrom": [[10.97, 0.0, 0.0], [-5.485, 9.5, 0.0], [0.0, 0.0, 27.025]], "sites_fractional": [["W", 0.1346, 0.6515, 0.0573], ["S", 0.8021, 0.3187, 0.9994], ["S", 0.8026, 0.3195, 0.1152], ["W", 0.3017, 0.986, 0.0572], ["S", 0.9692, 0.6518, 0.9989], ["S", 0.9689, 0.6533, 0.1148], ["W", 0.135, 0.1526, 0.0564], ["S", 0.8016, 0.8191, 0.999], ["S", 0.8022, 0.8192, 0.1145], ["W", 0.3025, 0.4857, 0.0574], ["S", 0.9685, 0.1522, 0.9988], ["S", 0.9694, 0.1522, 0.1147], ["W", 0.4697, 0.8191, 0.0579], ["S", 0.1361, 0.4858, 0.9996], ["S", 0.1353, 0.4856, 0.1151], ["W", 0.4691, 0.3189, 0.0571], ["S", 0.1346, 0.9847, 0.9993], ["S", 0.1328, 0.9854, 0.1134], ["W", 0.6353, 0.6518, 0.0572], ["S", 0.3031, 0.3199, 0.9993], ["S", 0.3016, 0.3178, 0.1147], ["W", 0.8024, 0.9861, 0.057], ["S", 0.469, 0.6531, 0.9998], ["S", 0.4693, 0.6525, 0.1155], ["W", 0.6357, 0.1526, 0.0575], ["S", 0.3034, 0.8187, 0.0005], ["S", 0.3009, 0.8194, 0.1148], ["W", 0.8023, 0.4856, 0.0572], ["S", 0.4688, 0.1519, 0.9995], ["S", 0.4679, 0.1521, 0.1152], ["W", 0.9676, 0.8179, 0.0565], ["S", 0.6358, 0.4855, 0.9992], ["S", 0.6353, 0.4853, 0.115], ["W", 0.9687, 0.3186, 0.0571], ["S", 0.635, 0.9855, 0.9997], ["S", 0.6365, 0.9864, 0.1152], ["Ge", 0.5004, 0.0558, 0.7938], ["O", 0.5675, 0.2195, 0.7634], ["O", 0.6464, 0.659, 0.6624], ["O", 0.3665, 0.9586, 0.7514], ["O", 0.8003, 0.6207, 0.736], ["Ge", 0.3367, 0.1142, 0.2552], ["O", 0.1852, 0.8457, 0.8986], ["O", 0.9361, 0.2352, 0.5179], ["O", 0.2252, 0.7741, 0.6711], ["O", 0.9824, 0.0705, 0.8561], ["Zr", 0.6948, 0.7937, 0.5959], ["Ge", 0.2462, 0.4161, 0.625], ["O", 0.116, 0.712, 0.7669], ["Ge", 0.8114, 0.2895, 0.5345], ["O", 0.625, 0.9457, 0.6239], ["Ge", 0.4891, 0.1989, 0.7045], ["O", 0.9168, 0.274, 0.4101], ["O", 0.7049, 0.1775, 0.4843], ["Ge", 0.5292, 0.4302, 0.2703], ["Ge", 0.0675, 0.3317, 0.3731], ["O", 0.4016, 0.4468, 0.7207], ["O", 0.0225, 0.8293, 0.6803], ["Zr", 0.865, 0.6318, 0.5414], ["O", 0.5877, 0.3672, 0.6779], ["O", 0.3968, 0.2889, 0.2359], ["Ge", 0.8383, 0.6351, 0.2773], ["O", 0.3799, 0.0482, 0.4991], ["O", 0.1824, 0.0306, 0.2939], ["O", 0.6586, 0.8275, 0.2383], ["O", 0.6579, 0.7107, 0.3892], ["O", 0.892, 0.8251, 0.573], ["Zr", 0.0371, 0.9783, 0.6146], ["O", 0.9855, 0.9376, 0.757], ["O", 0.4521, 0.0677, 0.8546], ["O", 0.8184, 0.0148, 0.3125], ["O", 0.815, 0.7719, 0.2983], ["O", 0.8623, 0.3533, 0.7735], ["O", 0.6943, 0.5192, 0.239], ["Ge", 0.1775, 0.6408, 0.4224], ["Zr", 0.6212, 0.7444, 0.3216], ["O", 0.7195, 0.2308, 0.5895], ["O", 0.5027, 0.5898, 0.4882], ["Zr", 0.405, 0.7952, 0.6329], ["O", 0.6624, 0.5844, 0.5627], ["O", 0.0993, 0.8059, 0.5109], ["Zr", 0.4285, 0.7227, 0.514], ["Ge", 0.187, 0.1524, 0.4208], ["Ge", 0.5227, 0.4824, 0.6709], ["O", 0.349, 0.8312, 0.5615], ["O", 0.0894, 0.9648, 0.4209], ["Ge", 0.8276, 0.9745, 0.2479], ["Ge", 0.2663, 0.9277, 0.5403], ["Zr", 0.7008, 0.7913, 0.4553], ["O", 0.1801, 0.9815, 0.8145], ["O", 0.4672, 0.6888, 0.589], ["O", 0.8476, 0.5266, 0.3231], ["O", 0.8229, 0.9959, 0.4428], ["O", 0.3464, 0.3158, 0.5296], ["Ge", 0.1665, 0.2689, 0.5293], ["O", 0.9634, 0.9652, 0.2185], ["Ge", 0.7062, 0.3654, 0.3447], ["Zr", 0.905, 0.5518, 0.7737], ["O", 0.076, 0.1226, 0.5668], ["Ge", 0.2735, 0.0072, 0.8682], ["O", 0.1778, 0.5098, 0.3854], ["Ge", 0.0127, 0.0839, 0.793], ["Ge", 0.8512, 0.1579, 0.4599], ["O", 0.116, 0.3941, 0.7328], ["O", 0.4486, 0.7757, 0.7043], ["O", 0.8357, 0.1374, 0.2319], ["O", 0.2615, 0.1375, 0.9029], ["Ge", 0.8419, 0.186, 0.2955], ["O", 0.6611, 0.7767, 0.7626], ["O", 0.4503, 0.8566, 0.2165], ["O", 0.0054, 0.3245, 0.3125], ["Ge", 0.6892, 0.1238, 0.641], ["O", 0.2863, 0.8057, 0.3961], ["O", 0.5241, 0.0894, 0.6659], ["Zr", 0.8062, 0.7951, 0.7159], ["Ge", 0.4699, 0.8911, 0.395], ["O", 0.9972, 0.5414, 0.6989], ["O", 0.8554, 0.7337, 0.4726], ["O", 0.2071, 0.9643, 0.595], ["O", 0.2354, 0.9902, 0.2076], ["O", 0.4118, 0.4274, 0.6193], ["Ge", 0.0396, 0.6825, 0.6592], ["Ge", 0.9285, 0.2771, 0.7342], ["O", 0.0032, 0.7313, 0.247], ["O", 0.1394, 0.2213, 0.3704], ["O", 0.3051, 0.1473, 0.7079], ["O", 0.177, 0.4093, 0.5663], ["O", 0.7128, 0.2255, 0.3119], ["O", 0.8805, 0.465, 0.524], ["O", 0.2425, 0.6312, 0.4803], ["O", 0.4905, 0.5552, 0.292], ["Ge", 0.5173, 0.459, 0.5223], ["Zr", 0.2209, 0.6143, 0.7268], ["Zr", 0.1682, 0.9086, 0.7463], ["O", 0.8953, 0.1182, 0.7609], ["Ge", 0.5151, 0.7957, 0.7661], ["Ge", 0.0323, 0.8054, 0.4502], ["O", 0.6615, 0.8433, 0.5276], ["O", 0.592, 0.9646, 0.794], ["O", 0.8389, 0.218, 0.677], ["O", 0.6867, 0.3528, 0.4066], ["Ge", 0.0796, 0.9152, 0.2446], ["O", 0.1576, 0.2538, 0.6616], ["O", 0.0239, 0.6563, 0.4229], ["O", 0.1854, 0.2213, 0.7796], ["O", 0.2559, 0.5645, 0.653], ["O", 0.8472, 0.9218, 0.6523], ["O", 0.3636, 0.2152, 0.4209], ["O", 0.5356, 0.0672, 0.4017], ["O", 0.545, 0.3357, 0.3196], ["O", 0.3502, 0.6652, 0.7872], ["O", 0.9687, 0.6344, 0.6021], ["O", 0.6045, 0.3789, 0.4984], ["O", 0.5174, 0.8416, 0.3407], ["Zr", 0.5259, 0.2045, 0.4501], ["O", 0.4652, 0.0691, 0.2674], ["O", 0.1209, 0.221, 0.4671], ["Ge", 0.2444, 0.2827, 0.7204], ["O", 0.5197, 0.8268, 0.4484], ["O", 0.9016, 0.5995, 0.8428], ["H", 0.453, 0.9338, 0.2363], ["H", 0.5815, 0.8473, 0.2273], ["H", 0.3632, 0.7737, 0.225], ["H", 0.5486, 0.1316, 0.2872], ["H", 0.3317, 0.2307, 0.8925], ["H", 0.2385, 0.8369, 0.9256], ["H", 0.964, 0.6648, 0.8671], ["H", 0.0686, 0.0939, 0.8737]]}, "structure_after_r2scan": {"lattice_angstrom": [[10.97, 0.0, 0.0], [-5.485, 9.5, 0.0], [0.0, 0.0, 27.025]], "sites_fractional": [["W", 0.0778, 0.587, 0.0596], ["S", 0.7457, 0.2548, 0.0008], ["S", 0.7448, 0.254, 0.1173], ["W", 0.2451, 0.9212, 0.0594], ["S", 0.9117, 0.5868, 0.0011], ["S", 0.9109, 0.587, 0.1176], ["W", 0.0781, 0.0871, 0.0594], ["S", 0.7444, 0.753, 0.001], ["S", 0.7454, 0.7546, 0.1174], ["W", 0.2451, 0.4212, 0.0601], ["S", 0.9124, 0.0879, 0.0009], ["S", 0.9109, 0.0875, 0.1168], ["W", 0.4126, 0.7544, 0.0597], ["S", 0.0792, 0.4213, 0.0016], ["S", 0.0774, 0.4204, 0.1178], ["W", 0.4117, 0.2541, 0.0595], ["S", 0.0773, 0.92, 0.0014], ["S", 0.077, 0.919, 0.1167], ["W", 0.5783, 0.5874, 0.0596], ["S", 0.245, 0.2554, 0.0019], ["S", 0.2447, 0.2533, 0.1178], ["W", 0.7454, 0.9206, 0.0587], ["S", 0.4114, 0.5872, 0.0017], ["S", 0.4123, 0.5881, 0.1181], ["W", 0.5793, 0.0878, 0.0587], ["S", 0.2454, 0.7538, 0.002], ["S", 0.245, 0.7545, 0.1176], ["W", 0.7449, 0.4206, 0.0592], ["S", 0.4118, 0.0876, 0.0011], ["S", 0.4138, 0.0877, 0.1169], ["W", 0.9109, 0.7531, 0.0591], ["S", 0.578, 0.4208, 0.0014], ["S", 0.5783, 0.4205, 0.1175], ["W", 0.9116, 0.2544, 0.0592], ["S", 0.5783, 0.9202, 0.0008], ["S", 0.5804, 0.9221, 0.1168], ["Ge", 0.4903, 0.0532, 0.799], ["O", 0.5464, 0.2235, 0.7759], ["O", 0.6579, 0.6774, 0.6626], ["O", 0.3666, 0.951, 0.7537], ["O", 0.8197, 0.6528, 0.7367], ["Ge", 0.3453, 0.1428, 0.256], ["O", 0.1577, 0.7987, 0.8907], ["O", 0.9671, 0.258, 0.523], ["O", 0.2359, 0.7791, 0.6642], ["O", 0.9904, 0.0749, 0.8525], ["Zr", 0.7017, 0.8055, 0.5919], ["Ge", 0.2658, 0.4259, 0.6318], ["O", 0.1132, 0.714, 0.754], ["Ge", 0.8396, 0.309, 0.5398], ["O", 0.6345, 0.9522, 0.6224], ["Ge", 0.5298, 0.2249, 0.7112], ["O", 0.9622, 0.3162, 0.4138], ["O", 0.7499, 0.2202, 0.4839], ["Ge", 0.5507, 0.4602, 0.2728], ["Ge", 0.1021, 0.3666, 0.372], ["O", 0.4329, 0.4592, 0.727], ["O", 0.0439, 0.8498, 0.6752], ["Zr", 0.8446, 0.6272, 0.5322], ["O", 0.6209, 0.3925, 0.6839], ["O", 0.411, 0.3206, 0.2408], ["Ge", 0.8593, 0.6612, 0.2758], ["O", 0.4486, 0.0975, 0.5062], ["O", 0.1876, 0.0569, 0.2934], ["O", 0.6703, 0.8561, 0.2379], ["O", 0.6827, 0.7512, 0.3905], ["O", 0.8758, 0.8345, 0.5527], ["Zr", 0.0412, 0.9449, 0.5986], ["O", 0.0145, 0.9824, 0.746], ["O", 0.4278, 0.04, 0.8592], ["O", 0.8357, 0.0399, 0.3102], ["O", 0.8337, 0.7944, 0.2988], ["O", 0.7987, 0.3265, 0.7402], ["O", 0.7125, 0.5419, 0.2395], ["Ge", 0.2024, 0.6693, 0.4202], ["Zr", 0.6481, 0.7803, 0.3217], ["O", 0.7298, 0.2347, 0.5899], ["O", 0.5239, 0.6124, 0.4863], ["Zr", 0.4154, 0.7979, 0.6317], ["O", 0.6616, 0.5945, 0.5668], ["O", 0.1496, 0.8814, 0.5067], ["Zr", 0.4429, 0.7435, 0.5119], ["Ge", 0.2128, 0.179, 0.4227], ["Ge", 0.5472, 0.5007, 0.675], ["O", 0.37, 0.8501, 0.5592], ["O", 0.1078, 0.9927, 0.4156], ["Ge", 0.838, 0.0054, 0.2439], ["Ge", 0.3136, 0.9723, 0.5409], ["Zr", 0.727, 0.8246, 0.457], ["O", 0.1693, 0.9695, 0.812], ["O", 0.472, 0.6914, 0.585], ["O", 0.8775, 0.5569, 0.3217], ["O", 0.8506, 0.0284, 0.4441], ["O", 0.3633, 0.3339, 0.5297], ["Ge", 0.1781, 0.2782, 0.5339], ["O", 0.9704, 0.9882, 0.2167], ["Ge", 0.7355, 0.3998, 0.3451], ["Zr", 0.9026, 0.5368, 0.7542], ["O", 0.0974, 0.1279, 0.5692], ["Ge", 0.2454, 0.9702, 0.8682], ["O", 0.2062, 0.5485, 0.3786], ["Ge", 0.0311, 0.1092, 0.7907], ["Ge", 0.8956, 0.1951, 0.4618], ["O", 0.0838, 0.4421, 0.7414], ["O", 0.4713, 0.8077, 0.7027], ["O", 0.8517, 0.1717, 0.2319], ["O", 0.2207, 0.0878, 0.9056], ["Ge", 0.8624, 0.2137, 0.2962], ["O", 0.6957, 0.823, 0.757], ["O", 0.4503, 0.8697, 0.2232], ["O", 0.0302, 0.3452, 0.3126], ["Ge", 0.7097, 0.1293, 0.6414], ["O", 0.3101, 0.8405, 0.3981], ["O", 0.5634, 0.1124, 0.675], ["Zr", 0.8317, 0.8228, 0.7103], ["Ge", 0.4938, 0.9213, 0.3945], ["O", 0.968, 0.544, 0.677], ["O", 0.8791, 0.7501, 0.4669], ["O", 0.251, 0.9993, 0.5959], ["O", 0.2467, 0.0268, 0.2066], ["O", 0.4266, 0.4278, 0.6258], ["Ge", 0.0541, 0.7026, 0.649], ["Ge", 0.9259, 0.2821, 0.7272], ["O", 0.0206, 0.76, 0.2442], ["O", 0.1842, 0.2655, 0.373], ["O", 0.3381, 0.1617, 0.7087], ["O", 0.1925, 0.4151, 0.5737], ["O", 0.736, 0.2544, 0.3147], ["O", 0.9093, 0.4873, 0.5373], ["O", 0.2574, 0.6442, 0.4775], ["O", 0.5177, 0.589, 0.2947], ["Ge", 0.5273, 0.4808, 0.5223], ["Zr", 0.2428, 0.6406, 0.7299], ["Zr", 0.1764, 0.9199, 0.7419], ["O", 0.9101, 0.1525, 0.7675], ["Ge", 0.5423, 0.8269, 0.7635], ["Ge", 0.0626, 0.8399, 0.449], ["O", 0.6641, 0.8686, 0.5258], ["O", 0.6046, 0.9872, 0.7956], ["O", 0.8752, 0.1972, 0.6684], ["O", 0.7217, 0.3895, 0.4077], ["Ge", 0.0898, 0.9434, 0.2428], ["O", 0.1739, 0.2866, 0.6754], ["O", 0.05, 0.6839, 0.4259], ["O", 0.2053, 0.2493, 0.7809], ["O", 0.2852, 0.5782, 0.6593], ["O", 0.8682, 0.9217, 0.6405], ["O", 0.3888, 0.2366, 0.4276], ["O", 0.5618, 0.0983, 0.4035], ["O", 0.5725, 0.3712, 0.323], ["O", 0.381, 0.6878, 0.7851], ["O", 0.9988, 0.721, 0.5903], ["O", 0.6493, 0.4338, 0.4995], ["O", 0.5393, 0.8761, 0.3394], ["Zr", 0.5645, 0.2385, 0.4509], ["O", 0.4685, 0.0924, 0.2712], ["O", 0.1358, 0.2332, 0.4703], ["Ge", 0.2845, 0.2888, 0.7235], ["O", 0.5393, 0.8511, 0.4465], ["O", 0.9094, 0.5409, 0.8258], ["H", 0.4527, 0.9469, 0.2425], ["H", 0.5862, 0.8693, 0.2293], ["H", 0.3667, 0.785, 0.2333], ["H", 0.5522, 0.1555, 0.2902], ["H", 0.3033, 0.1801, 0.907], ["H", 0.2002, 0.7844, 0.92], ["H", 0.9537, 0.5873, 0.8562], ["H", 0.0709, 0.089, 0.8722]]}, "definitions": "The barrier for holes is the channel's valence edge less the insulator's, and that for electrons is the insulator's conduction edge less the channel's. By our own rule, the glass's valence edge passes over one filled level for every 20 anions, which in oxides usually puts it 0.2 to 0.7 eV under the highest, and with nitrogen can put it further. Its conduction edge passes over up to as many empty levels that are spread over fewer than ten atoms.", "run_times": ["r²SCAN and HSE06 on the channel in our DFT code, 2 runs (3 to 12 atoms): 22 to 28 s each on 16 vCPUs (AMD EPYC, Intel Xeon).", "melt, quench and vibrations of the glass with PET-MAD, 6 runs (111 atoms): 2,036 to 2,471 s each on 4 vCPUs (AMD EPYC).", "r²SCAN relaxation of the glass in our DFT code, 6 runs (111 atoms): 193 to 718 s each on 16 vCPUs (AMD EPYC, Intel Xeon).", "levels of the glass in our DFT code, once with HSE06 and twice with dielectric-dependent PBE0, 6 runs (111 atoms): 294 to 1,999 s each on 16 vCPUs (AMD EPYC, Intel Xeon).", "melt and quench of the film with PET-MAD, 16 runs (132 atoms): 1,070 to 3,386 s each on 4 vCPUs (AMD EPYC, Intel Xeon).", "relaxation of the sheet on the film with PET-MAD and D3, 16 runs (168 atoms): 428 to 633 s each on 4 vCPUs (AMD EPYC).", "r²SCAN+rVV10 relaxation of the stack in our DFT code, 16 runs (168 atoms): 68 to 297 s each on 16 vCPUs (AMD EPYC, Intel Xeon)."]}